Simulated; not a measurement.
{"formula": "CsSb", "space_group": "P2_12_12_1", "property": "refractive index and optical absorption", "method": {"name": "r²SCAN+rVV10 by independent particles, moved to HSE06's gap, without excitons, local fields, phonons or spin–orbit coupling", "program": "dft", "known_error": "In our tests on 54 crystals with direct gaps over 1.2 eV, it missed the refractive index measured below the gap by 3% on average, while Abbe numbers were about a quarter too high, and absorption near the edge was often only half the measured."}, "notes": ["If p, d or f levels of Sb form a band edge, spin–orbit coupling mixes them, which can brighten a weak or forbidden transition, though not one that parity forbids, and can shrink the spread between polarisations.", "The onsets share the error of HSE06's gap. In our tests on 150 semiconductors to which it gave 1 to 4 eV, HSE06 missed the measured gap by 0.3 eV on average, and was up to about 1 eV too narrow in ionic ones.", "The remaining notes are on the crystal's structure and ground state.", "Without spin–orbit coupling, a narrow gap in r²SCAN+rVV10 of a compound of Sb, Te, Hg or Tl can be too wide as well as too narrow."], "caution": "Some of these results are doubtful; see the notes after them.", "values": {"refractive_index_at_long_wavelengths": 2.71, "electronic_permittivity": 7.4, "refractive_index_at_589_nm": 3.12, "refractive_index_at_589_nm_by_polarisation": {"along a": 3.35, "along b": 2.87, "along c": 3.14}, "birefringence_at_long_wavelengths": 0.541, "birefringence_at_589_nm": 0.483, "abbe_number": null, "onset_of_direct_absorption_at_1_per_μm_eV": 1.21, "onset_above_band_gap_eV": 0.09, "onset_of_direct_absorption_at_10_per_μm_eV": 1.94, "direct_absorption_at_589_nm_per_μm": 10, "efficiency_of_an_ideal_solar_cell_0.5_μm_thick_by_direct_absorption_percent": 29.7}, "structure": {"cell": {"a": 7.356, "b": 7.591, "c": 13.254}, "sites": [["Cs", "4a", 0.0921, 0.106, 0.4154], ["Cs", "4a", 0.1757, 0.3264, 0.7782], ["Sb", "4a", 0.091, 0.564, 0.528], ["Sb", "4a", 0.1783, 0.1744, 0.1159]], "relaxed_in": "r²SCAN+rVV10", "starting_structure": "a measured one from the Crystallography Open Database"}, "ground_state": {"method": "r²SCAN+rVV10", "program": "dft", "energy_above_hull_meV_per_atom": 0, "magnetic_order": "none"}, "notes_on_the_results": {"notes": ["Every transition is moved up by 0.31 eV, which makes the least direct gap 1.12 eV, as in HSE06. That is also its band gap.", "The transition across r²SCAN+rVV10's least direct gap, at Γ, is forbidden or nearly so: its Kane energy 2|p|²/m is under 0.01 eV. The first transition at that point whose mean Kane energy is 1 eV or more lies 1.54 eV higher.", "Some polarisation reaches 1 per μm at 1.18 eV, and at 1.76 eV all of them do, a spread of 0.59 eV. By axis, it is first reached at 1.18 eV along a, 1.76 eV along b and 1.76 eV along c.", "Up to 8 eV, the mean ε₂, smoothed, has peaks of 9.6 at 2.6 eV, 8.7 at 3.8 eV and 8.2 at 4.8 eV.", "Light of 589 nm lies above the direct gap, so the index there is the real part of a complex one, which we haven't tested and which can change fast with the wavelength. The mean index rises by 0.1773 from 656 to 486 nm, for an Abbe number of 12.0, which doesn't count, since the crystal absorbs at or near those wavelengths.", "The mean indices, the absorption, its onsets and the efficiency are from n and k averaged over the three principal polarisations, whose permittivities are the eigenvalues of the complex tensor. The electronic permittivity is the mean of those eigenvalues in the static limit, and so needn't be the mean index squared. At 589 nm the three polarisations have indices of 2.87, 3.14 and 3.35, and coefficients 4πk/λ of 7.9, 7.3 and 16 per μm. Where the polarisations differ much, a real film or powder can be far from their mean, depending on its grains' size and orientation.", "Sunlight (AM1.5G) offers 43.9 mA/cm² above the band gap of 1.12 eV, of which a film 500 nm thick on a mirror, with no reflection at its front, absorbs 39.3. With only the radiative loss of a perfect absorber with that gap, a film's efficiency would be 29.7%.", "Spin–orbit coupling, which is left out, narrows the least direct gap by 0.05 eV, and may move the onsets by as much."]}, "run_times": {"this_property": ["HSE06 single point with band energies (16 atoms, 18 k-points, bands at 3 k-points): 41 s on 32 vCPUs (AMD EPYC).", "r²SCAN+rVV10 single point with independent-particle optics, 2 runs (16 atoms, 48 k-points): 44 s (1 k-point for the optics, 31 empty bands) and 11 min (121 empty bands) on 16 vCPUs (AMD EPYC).", "Together these used 3.6 vCPU-hours."]}}